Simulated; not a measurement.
{"formula": "CaMg4Ag", "space_group": "Pmma", "property": "optical response and colour of a metal", "method": {"name": "r²SCAN", "program": "our DFT code", "known_error": "In our tests on 21 metals, its reflectance near 633 nm missed the measured one by 4 percentage points in the median, but by 19 to 28 in copper, TiN and AuAl₂, and in an earlier test by 38 in VN."}, "notes": ["The spectrum is that of independent particles, without local fields or spin–orbit coupling. The free electrons' damping isn't calculated, but taken as 0.1 eV. The transitions between bands are smeared by 0.1 eV, and their lifetimes, which would smooth peaks and dips, are left out.", "A reflectance is a flat surface's at normal incidence, and the colour is that of its mirror reflection in daylight. They and ε are means over polarisations. The film is free-standing and has that mean ε, and the sunlight is AM1.5G. The sphere is far smaller than the wavelength, and a value for a range is a mean over photon energy.", "The lowest plasmon is taken as the first energy at which ε₁ rises through zero with an ε₂ under 2, or under 5 if that zero is sharp. The strongest peak of energy loss can lie far higher. Over 8 eV ε₁ often grazes zero, so the plasmon can be many eV wide, and another zero could have counted. Its energy hasn't been tested against measurement."], "structure": {"cell": {"a": 8.807, "b": 4.337, "c": 7.694}, "sites": [["Ca", "2e", 0.25, 0, 0.3966], ["Mg", "2a", 0, 0, 0], ["Mg", "2f", 0.25, 0.5, 0.0485], ["Mg", "4j", 0.0594, 0.5, 0.6974], ["Ag", "2e", 0.25, 0, 0.7954]], "relaxed_in": "r²SCAN", "starting_structure": "a calculated one from the Alexandria database"}, "values": {"unscreened_plasma_energy_of_free_electrons_eV": 5.08, "least_unscreened_plasma_energy_over_polarisations_eV": 4.0, "polarisation_of_plasmon_and_onset": "along b", "lowest_plasmon_eV": 9.76, "interband_onset_eV": null, "reflectance_percent": {"450 nm": 80, "550 nm": 80, "633 nm": 77, "650 nm": 76}, "permittivity_at_633_nm": {"ε1": -20, "ε2": 17}, "interband_ε2": {"0.5 eV": 102, "0.75 eV": 44, "1 eV": 26, "1.25 eV": 24, "1.5 eV": 26, "2 eV": 15, "3 eV": 3.9, "5 eV": 1.8}, "plasmonic_quality_−ε1/ε2_at_633_nm": 1.2, "colour_CIELAB": {"L*": 92, "a*": -1, "b*": 0, "C*": 1}, "sunlight_absorbed_by_an_opaque_piece_percent": 21, "daylight_through_a_10_nm_film_percent": 27, "width_of_hyperbolic_range_eV": 0.0, "absorption_of_a_small_sphere_in_water_um2_per_um3": {"400 to 700 nm": 14, "700 to 1350 nm": 3.7}, "mean_interband_ε2_from_800_to_2500_nm": 38}, "ground_state": {"method": "r²SCAN", "program": "our DFT code", "energy_above_hull_meV_per_atom": 18, "magnetic_order": "none"}, "repeats": [{"of": "a metal's optical spectrum", "report": ["Where the record gives no value, any figure that this repeat has for it isn't a value either.", "Optical spectrum by independent particles, in VASP with r²SCAN, on the structure that r²SCAN relaxed in our DFT code, without local fields or spin–orbit coupling. It takes from our DFT code what the highest bands add to ε₁. The free electrons' damping isn't calculated, but taken as 0.1 eV. VASP smears the transitions by 0.25 eV, against 0.1 in our DFT code, so more of the lowest ones' absorption can show at 0.5 eV. VASP's usual k-meshes left some of the spectrum's values unsettled, so they are all from a denser run.", "The free electrons' plasma energy is 5.02 eV (5.1 along a, 5.7 along b and 4.0 along c). The plasmon is given for light polarised along b, where the crystal conducts best. With the other transitions, the lowest plasmon lies at 9.84 eV, where that polarisation's ε₁ rises through zero and ε₂, with the free electrons' part, is 0.37.", "The transitions between bands give a mean ε₂ of 120 at 0.5 eV, 30 at 1 eV, 15 at 2 eV, 4.0 at 3 eV and 1.8 at 5 eV. For light polarised along b, their ε₂ is already over 1 at 0.3 eV, the lowest energy that is looked at, so no onset is given. A clear window, in which it stays under 1 just above the plasmon, is looked for only where the plasmon lies under 5 eV.", "At 633 nm (1.96 eV) the mean ε is −19 + 16i, so that −ε₁/ε₂ is 1.2, and a flat surface reflects 76%, as a mean over polarisations. By axis it reflects 77% along a, 78% along b and 74% along c, a contrast of 4 points.", "It reflects 79% at 450 nm, 79% at 550 nm and 76% at 650 nm. In daylight that is a lightness L* of 91, with a* = −2 (red is positive and green negative) and b* = 0 (yellow is positive and blue negative), for a chroma of 2.", "An opaque piece absorbs 22% of sunlight (AM1.5G), and a free film 10 nm thick, with its ε averaged over directions, would pass 27% of daylight.", "A sphere of it in water, far smaller than the wavelength, has a cross-section for absorption, in μm² for each μm³, of 14 from 400 to 700 nm and 3.5 from 700 to 1350 nm, as means over photon energy. Between 0.5 and 5 eV its most prominent peak is at 4.96 eV, where it is 251 and ε is −2.8 + 1.6i. The sphere's plasmon needs ε₁ near −3.5 and a small ε₂.", "From 800 to 2500 nm the transitions between bands give a mean ε₂ of 42. Within that range their ε₂ is 120 at 0.5 eV, 51 at 0.75 eV, 30 at 1 eV, 26 at 1.25 eV and 24 at 1.5 eV.", "Between 0.3 and 8 eV, ε₁ has opposite signs for two polarisations over no range that is 0.05 eV wide, so it isn't hyperbolic.", "These values are from the mean of the spectra on several k-meshes, whose plasma energies are 4.8, 5.1 and 5.2 eV. The scatter of the plasma energy between VASP's k-meshes moves the following too much for them to count, so they are set aside: least plasma energy over polarisations, 4.02 eV."]}], "notes_on_the_results": {"notes": ["The free electrons' plasma energy is 5.08 eV (5.4 along a, 5.7 along b and 4.0 along c). The plasmon is given for light polarised along b, where the crystal conducts best. With the transitions between bands, the lowest plasmon lies at 9.76 eV, where that polarisation's ε₁ rises through zero and ε₂, with the free electrons' part, is 0.36.", "For light polarised along b, the ε₂ of the transitions between bands is already over 1 at 0.3 eV, the lowest energy that is looked at, so no onset is given. A clear window, in which it stays under 1 just above the plasmon, is looked for only where the plasmon lies under 5 eV.", "At 633 nm, depending on the polarisation, it reflects 77% along a, 80% along b and 75% along c, a contrast of 5 points.", "Between 0.5 and 5 eV, a small sphere of it in water absorbs with its most prominent peak at 4.80 eV, where its cross-section for each volume is 252 μm² per μm³ and ε is −3.1 + 1.7i. The sphere's plasmon needs ε₁ near −3.5 and a small ε₂."]}, "run_times": {"this_property": ["Our DFT code, r²SCAN single point with independent-particle optics (12 atoms, 216 k-points, 92 empty bands, k·p interpolation between the k-points): 43 min on 4 vCPUs (AMD EPYC)."]}}